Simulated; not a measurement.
{"formula": "ScRh3C", "space_group": "Pm-3m", "property": "surface energy and work function", "of": {"face": "(1 1 1)", "terminations": ["C, with ScRh3 at 1.17 Å beneath it as cut", "ScRh3, with C at 1.18 Å beneath it as cut"]}, "method": {"name": "r²SCAN on a slab", "program": "dft", "known_error": "In our r²SCAN tests, work functions were 0.2 eV too low on average and up to 0.7 (37 faces of 16 crystals), and five elements' mean surface energies within 21% of measurement; compounds' are untested."}, "notes": ["The surface stress is rough: in our test on one face of a metal, it went from 0.8 to 1.9 N/m with the mesh and the thickness.", "The cut breaks 20.9 Rh–Rh (2.88 Å), 20.9 Sc–Rh (2.88 Å) and 10.5 Rh–C (2.03 Å) bonds per nm², for the two new faces together.", "The slab's two sides differ, so its energy and stress are their means, and any pair of numbers is in the order of the terminations.", "The slab is bare and stoichiometric. A learned potential (PET-OMat) chose its cut and starting positions, from which r²SCAN relaxed it, with its middle held. A reconstruction may have been missed, and no other thickness was tried."], "values": {"mean_surface_energy_J_per_m2": 2.1, "work_function_eV": [4.85, 4.86], "mean_tensile_surface_stress_averaged_over_directions_N_per_m": 2.0, "outer_atoms_move_out_from_slab_middle_A": [{"C": -0.17}, {"Sc": -0.04, "Rh": -0.13}]}, "structure": {"cell": {"a": 4.069}, "sites": [["Sc", "1a", 0, 0, 0], ["Rh", "3c", 0, 0.5, 0.5], ["C", "1b", 0.5, 0.5, 0.5]], "relaxed_in": "r²SCAN", "starting_structure": "a calculated one from the Materials Project", "slab": {"atoms": 30, "thickness_A": 14.1, "surface_cell": {"a": 5.75, "b": 5.76, "gamma": 60.0}}}, "ground_state": {"method": "r²SCAN", "program": "dft", "energy_above_hull_meV_per_atom": 75, "magnetic_order": "none"}, "notes_on_the_results": {"notes": ["Another cut of this face gives 1.99 J/m²."]}, "run_times": {"this_property": ["The learned potential PET-OMat, first guess at the structure, which DFT may not use (5 atoms): 6 s on 4 vCPUs (Intel Xeon).", "The learned potential PET-OMat, screening and relaxations of candidate slabs, 3 runs (at most 112 atoms): from 40 s (1 face) to 2.4 min (7 faces) on 16 vCPUs (AMD EPYC), summing to 4.0 min.", "r²SCAN relaxation in a fixed cell, 5 runs (cell with vacuum): from 22 s (20 atoms, 81 k-points, 6 steps) to 93 s (60 atoms, 28 k-points, 6 steps) on 16 vCPUs (AMD EPYC), summing to 4.1 min.", "r²SCAN single point, 7 runs: from 17 s (20 atoms, 196 k-points, cell with vacuum) to 93 s (60 atoms, 60 k-points, cell with vacuum) on 16 vCPUs (AMD EPYC), summing to 4.9 min.", "r²SCAN single point, 3 runs (5 atoms): from 13 s (3,136 k-points) to 31 s (3,220 k-points) on 4 vCPUs (AMD EPYC), summing to 72 s.", "Together these used 3.6 vCPU-hours.", "These runs were for 5 cuts of its faces together."]}}